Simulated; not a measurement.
{"property": "formation energy and charge levels of a defect in a 2D semiconductor or insulator", "host": "monolayer GaS (GaSe type)", "formula": "GaS", "defect": "an interstitial of C inside the layer", "symbol": "C_i", "series": ["Interstitials in monolayer GaS, with what is put in changing", "Monolayers with C as an interstitial, with the host changing"], "method": "Plane-wave PAW DFT in our DFT code, on a free-standing monolayer that repeats only in its plane, with no symmetry and no vibrations. r²SCAN+rVV10 made 98 rough relaxations in a cell of 48 sites at one k-point, from different sites, remade bonds, random moves and net spins, and from the lowest neutral shapes among 120 relaxations in a learned potential. The search had no starts from the learned potential PET-MAD. In 3,051 other cases its starts gave a neutral form over 0.1 eV (4% of a typical gap) below the other first starts' in 1.0%, and such a form of another defect in 2.4%. That test covered only neutral states. r²SCAN+rVV10 relaxed the lowest few at each charge in the main cell of 144 sites at Γ, and HSE06, which has no dispersion here, relaxed the lowest few of those, and each charge's shape at the next. r²SCAN+rVV10 also tried HSE06's lowest. rev-vdW-DF2 relaxed only r²SCAN+rVV10's lowest, or failing that HSE06's. Each of these three functionals has its own lattice, which is held. Forces were brought under 0.025 eV/Å. The charges from −2 to +2 were tried. The screened hybrid is a single point on HSE06's structure. It is r²SCAN with a share of exact exchange that follows the sheet's calculated screening, from 15% at short range to 100% at long range. Spin–orbit coupling is only in the values that name it, which are single points with any moment along the normal. Each listed charge's lowest state in the main cell was tested by our DFT code's search for lower electronic states. A charged cell is corrected to a lone defect by our own form of the dielectric-slab correction (after Komsa and others, Phys. Rev. X 4, 031044), with r²SCAN+rVV10's static polarisabilities and the far atoms' potentials.", "lab_check_and_known_error": "This kind missed its lab check for levels, sites and ionisation energies, and passed it for the type of doping. The levels were measured by tunnelling in Mo and W dichalcogenides on substrates, while these sheets are free, and are themselves uncertain by 0.1 to 0.35 eV. With spin–orbit shifts added, HSE06's one-electron levels missed 21 measured depths by 0.30 eV on average (14% of the gap, against a mark of 10%), mostly by being shallower, and ordered 87% of clearly different pairs rightly. Its charge transition levels missed 12 by 0.29 eV (15%), the screened hybrid's by 0.27 (14%), and both ordered only 55% rightly. HSE06 had the measured type of doping in 24 of 26 cases, and the site, shape or spin in 10 of 14, some of them measured on thicker crystals, and two hosts' ionisation energies missed by 3% on average. Before doubtful measurements were set aside those were 25 of 29, 10 of 15 and, for three hosts, 6%. No formation energy was checked against a measurement. In r²SCAN+rVV10, and mostly in Mo and W dichalcogenides, a cell about twice as large moved formation energies and levels by 0.02 eV on average (under 1% of the mean energy or gap), though a shallow carrier's can move by 0.2. In that functional VASP repeated 49 formation energies to 0.02 eV on average (0.7% of their mean size), and 99 levels to under 0.01 eV (0.3% of the gap). In 59 cases from across this kind, a search with three times the starts found an HSE06 state that was over 0.1 eV lower (4% of a typical gap) at 10 of 195 charges, by up to 0.85 eV, though at none in a Mo or W dichalcogenide.", "definitions": "A defect counts as named while its guests stay near their sites and no other atom leaves its own by most of a bond. Other defects of the same atoms, such as swaps, weren't searched in full. Charge transition levels are thermodynamic, between the lowest shapes and spins found at each charge, and include the weakly screened energy of charging a sheet in vacuum. Of the band gaps, only the screened hybrid's and G₀W₀'s have that energy too, so a level just beyond another method's edge (a negative depth) can be inside a free sheet's gap. The screened hybrid's depths can be a few tenths of an eV too large, as its gap is mostly wider than G₀W₀'s and lacks spin–orbit coupling. A substrate or a dielectric would narrow the gap, and make donors and acceptors shallower. A carrier spreads over the cell if its mean weight on the outer half of the atoms is over 60% of that on all. A charge that is only such a carrier isn't counted, and a method that doesn't hold a charge has no value for its levels. A defect that is positive at mid-gap acts as a donor, and one that is negative as an acceptor, while a neutral one may still be a deep trap. There two charges are given where a level lies within 0.1 eV, and a neutral defect's spread carrier counts as given up. The screening length is 2π times the in-plane polarisability. One-electron levels are Kohn–Sham eigenvalues above that method's valence band, aligned by the far atoms with no charge correction. They're among the ten bands on either side of the last filled one, less those that spread over the cell. Without spin or spin–orbit coupling each holds two electrons. HSE06's solid reservoirs have r²SCAN+rVV10's cells, which are scaled to its own minimum unless they hold layers, chains or molecules. In a limit that is rich in one of the host's elements, the monolayer sets the other's, and no further compound is considered. A method in which the monolayer is unstable against its elements has no such limits. Heights count from the bent sheet, and nearest atoms are in Å from the defect's middle, with z along the normal. Moments are Hirshfeld's. A small v is a vacancy.", "notes": ["In HSE06 and r²SCAN+rVV10 neutral C_i is metastable, since the same atoms are lower as another defect, which is described at the end. No barrier between them was calculated, and no other neutral value is of that form.", "C_i(-2) fits the model of its charge poorly, so its correction is less sure.", "In HSE06 the level to the charge +2 lies well inside the valence band, and isn't listed."], "host_values": {"lattice_constants_Å": {"HSE06": [3.598], "r²SCAN+rVV10": [3.577], "rev-vdW-DF2": [3.61]}, "bonds_in_HSE06_Å": {"Ga–S": [2.33], "Ga–Ga": [2.46]}, "band_gap_eV": {"HSE06": 3.24, "screened hybrid": 4.29, "r²SCAN+rVV10": 2.81, "rev-vdW-DF2": 2.43, "r²SCAN+rVV10 with spin–orbit coupling": 2.8, "G₀W₀ from r²SCAN, on HSE06's structure": 4.25}, "valence_band_from_the_vacuum_eV": {"HSE06": -6.78, "screened hybrid": -7.34, "r²SCAN+rVV10": -6.49, "rev-vdW-DF2": -6.45, "r²SCAN+rVV10 with spin–orbit coupling": -6.49}, "static_screening_length_in_r²SCAN+rVV10_Å": 32.8, "carriers_trapped_by_the_perfect_sheet": {"about": "In the same cells and methods, the sheet with no defect was searched for a pair of holes or of electrons that traps itself, from joined atoms and broken bonds, and in HSE06 for a single carrier, from a few distortions. A positive depth means that they are lower trapped than in the band, and a negative one that the state is metastable. No barrier to trapping was calculated, and none of this was checked against a measurement.", "states": [{"carriers": "two electrons", "structure_in_HSE06": "Of the host's atoms, these have drawn together: Ga–Ga from 4.36 to 2.71 Å. Of the host's atoms, these have drawn apart: Ga–S from 2.33 to 3.26 Å and Ga–S from 2.33 to 3.27 Å.", "transition": "(0/-2)", "below_the_conduction_band_eV": {"HSE06": -0.64, "screened hybrid": -0.13, "r²SCAN+rVV10": -0.77}}, {"carriers": "a hole", "structure_in_HSE06": "No bond is made or broken. The largest moment is 0.12 μB, on Ga.", "transition": "(+1/0)", "above_the_valence_band_eV": {"HSE06": -0.27, "screened hybrid": 0.25}}, {"carriers": "two holes", "structure_in_HSE06": "Of the host's atoms, these have drawn apart: Ga–Ga from 2.46 to 4.32 Å.", "transition": "(+2/0)", "above_the_valence_band_eV": {"HSE06": -0.43, "screened hybrid": 0.01, "r²SCAN+rVV10": -0.83}}]}, "formation_energy_eV_per_formula_unit": {"HSE06": -1.55, "r²SCAN+rVV10": -1.46, "rev-vdW-DF2": -1.28}}, "formation_energy_when_neutral_eV": {"caution": "Some of these results are doubtful; see the notes after them.", "from graphite": {"HSE06": 4.22, "r²SCAN+rVV10": 4.24, "rev-vdW-DF2": 4.05}, "notes_on_the_results": {"caution": ["At the charge 0 the same atoms were 0.1 eV lower as another defect, in HSE06, which isn't counted."]}}, "energy_released_as_the_free_neutral_atom_joins_the_sheet_eV": {"HSE06": 3.47, "r²SCAN+rVV10": 3.47, "rev-vdW-DF2": 3.77}, "charge_with_the_Fermi_level_at_mid_gap": {"HSE06": "0", "screened hybrid": "0", "r²SCAN+rVV10": "0", "rev-vdW-DF2": "0"}, "charges_stable_within_the_gap": {"HSE06": [1, 0, -1, -2], "screened hybrid": [1, 0, -1, -2]}, "charge_transition_levels": [{"transition": "(+1/0)", "caution": "Some of these results are doubtful; see the notes after them.", "from_the_vacuum_eV": {"HSE06": -5.96, "screened hybrid": -5.94, "r²SCAN+rVV10": -5.91, "rev-vdW-DF2": -6.13, "r²SCAN+rVV10 with spin–orbit coupling": -5.91}, "above_the_valence_band_eV": {"HSE06": 0.82, "screened hybrid": 1.39, "r²SCAN+rVV10": 0.58, "rev-vdW-DF2": 0.32, "r²SCAN+rVV10 with spin–orbit coupling": 0.58}, "below_the_conduction_band_eV": {"HSE06": 2.42, "screened hybrid": 2.9, "r²SCAN+rVV10": 2.23, "rev-vdW-DF2": 2.11, "r²SCAN+rVV10 with spin–orbit coupling": 2.23}, "notes_on_the_results": {"caution": ["At the charge 0 the same atoms were 0.1 eV lower as another defect, in HSE06, which isn't counted."]}}, {"transition": "(0/-1)", "caution": "Some of these results are doubtful; see the notes after them.", "from_the_vacuum_eV": {"HSE06": -4.6, "screened hybrid": -4.77, "r²SCAN+rVV10": -4.78, "rev-vdW-DF2": -4.67, "r²SCAN+rVV10 with spin–orbit coupling": -4.77}, "above_the_valence_band_eV": {"HSE06": 2.18, "screened hybrid": 2.57, "r²SCAN+rVV10": 1.72, "rev-vdW-DF2": 1.78, "r²SCAN+rVV10 with spin–orbit coupling": 1.72}, "below_the_conduction_band_eV": {"HSE06": 1.06, "screened hybrid": 1.73, "r²SCAN+rVV10": 1.09, "rev-vdW-DF2": 0.65, "r²SCAN+rVV10 with spin–orbit coupling": 1.09}, "notes_on_the_results": {"caution": ["At the charge 0 the same atoms were 0.1 eV lower as another defect, in HSE06, which isn't counted."]}}, {"transition": "(-1/-2)", "from_the_vacuum_eV": {"HSE06": -3.89, "screened hybrid": -3.83, "r²SCAN+rVV10": -3.83, "rev-vdW-DF2": -4.11, "r²SCAN+rVV10 with spin–orbit coupling": -3.83}, "above_the_valence_band_eV": {"HSE06": 2.89, "screened hybrid": 3.5, "r²SCAN+rVV10": 2.67, "rev-vdW-DF2": 2.33, "r²SCAN+rVV10 with spin–orbit coupling": 2.66}, "below_the_conduction_band_eV": {"HSE06": 0.35, "screened hybrid": 0.79, "r²SCAN+rVV10": 0.14, "rev-vdW-DF2": 0.1, "r²SCAN+rVV10 with spin–orbit coupling": 0.14}}], "agreement_of_the_methods": "HSE06, r²SCAN+rVV10 and rev-vdW-DF2 agree on the sign of the formation energy from the elements, and span 0.19 eV, or 4% of the largest. HSE06, screened hybrid, r²SCAN+rVV10 and rev-vdW-DF2 agree on its charge at mid-gap. From the vacuum, the 4 functionals' (+1/0) levels span 0.22 eV, or 7% of HSE06's gap. From the vacuum, the 4 functionals' (0/-1) levels span 0.18 eV, or 6% of HSE06's gap. From the vacuum, the 4 functionals' (-1/-2) levels span 0.28 eV, or 9% of HSE06's gap.", "states": [{"charge": 1, "method": "HSE06", "net_spin_μB": 1, "structure": "One Ga lies 0.71 Å outwards and 0.62 Å sideways from a site of Ga, with 1 C at 1.91 Å and 3 S at 2.22 (×2) and 2.64 Å. From it, that site's other neighbours are 1 Ga at 3.48 Å. One C lies 0.65 Å inwards and 0.63 Å sideways from a site of Ga, with 1 S at 1.76 Å and 2 Ga at 1.91 and 1.96 Å. Around a taken site of Ga, Ga–S has closed from 4.09 to 3.49 Å. The sheet bends by 0.2 Å across the cell.", "largest_moments_μB": ["C 0.59", "S 0.11"], "Bader_charges_e": ["Ga +1.31", "C -0.95"], "one_electron_levels_in_the_gap_eV": {"HSE06": ["2.86: up, empty, 63% on Ga, 35% on S", "1.83: down, empty, 49% on C, 27% on S, 24% on Ga", "2.87: down, empty, 63% on Ga, 35% on S"], "r²SCAN+rVV10 with spin–orbit coupling": ["1.31: empty", "2.39 (×2): empty"]}, "charge_correction_eV": 0.8, "nearest_atoms": ["Ga 0.54 0.31 1.96", "C -0.54 -0.31 0.52", "S -1.73 -1.00 1.63", "Ga -0.24 -0.13 -1.40", "S 2.08 -1.11 2.68", "S 0.08 2.36 2.68", "Ga 3.73 0.01 1.37", "Ga 1.88 3.23 1.37", "Ga -1.83 -3.30 0.97", "Ga -3.77 0.07 0.97", "S -1.95 -1.12 -2.55", "Ga -1.77 3.11 1.30", "Ga 1.81 -3.09 1.30"], "next_states_found": [{"higher_by_eV": {"HSE06": 0.65}, "net_spin_μB": 1, "structure": "One Ga lies 0.74 Å outwards and 0.62 Å sideways from a site of Ga, with 1 C at 1.94 Å and 3 S at 2.21, 2.23 and 2.61 Å. From it, that site's other neighbours are 1 Ga at 3.38 Å. One C lies 0.58 Å inwards and 0.89 Å sideways from a site of Ga, with 1 S at 1.83 Å and 3 Ga at 1.94, 1.97 and 2.24 Å. Around a taken site of Ga, Ga–S has closed from 4.09 to 3.40 Å. The sheet bends by 0.2 Å across the cell."}]}, {"charge": 0, "method": "HSE06", "net_spin_μB": 0, "structure": "One Ga lies 0.71 Å outwards and 0.60 Å sideways from a site of Ga, with 1 C at 1.93 Å and 3 S at 2.21, 2.23 and 2.65 Å. From it, that site's other neighbours are 1 Ga at 3.35 Å. One Ga lies 0.20 Å inwards and 0.94 Å sideways from a site of Ga, with 1 C at 2.16 Å, 2 S at 2.34 and 2.43 Å and 1 Ga at 2.44 Å. From it, that site's other neighbours are 1 S at 3.24 Å. One C lies 0.57 Å inwards and 0.88 Å sideways from a site of Ga, with 1 S at 1.83 Å and 3 Ga at 1.93, 1.97 and 2.16 Å. Around a taken site of Ga, Ga–S has closed from 4.09 to 3.42 Å. Those two sites are 3.59 Å apart, in one plane of atoms. The sheet bends by 0.2 Å across the cell.", "Bader_charges_e": ["Ga +1.29", "Ga +0.96", "C -1.19"], "one_electron_levels_in_the_gap_eV": {"HSE06": ["0.33: filled, 64% on S, 32% on Ga", "2.99: empty, 63% on Ga, 36% on S"], "r²SCAN+rVV10 with spin–orbit coupling": ["0.35 (×2): filled", "2.52 (×2): empty"]}, "nearest_atoms": ["Ga 0.07 1.29 1.99", "Ga 0.65 -1.45 1.03", "C -0.72 0.17 0.63", "S -2.19 -0.07 1.68", "Ga -0.64 0.76 -1.25", "S -0.43 3.35 2.61", "S 1.65 -0.08 2.78", "S 3.11 -3.12 2.33", "S -0.60 -3.04 2.22", "Ga 1.34 -2.08 -1.22", "Ga -2.45 -2.31 1.05", "Ga 3.23 0.99 1.39", "Ga 1.42 4.23 1.38", "Ga -0.44 -5.15 1.19", "Ga -2.35 -2.20 -1.41", "Ga 3.15 -5.12 1.32", "S -2.39 -0.11 -2.48", "S 1.31 0.02 -2.29", "Ga -4.15 1.07 0.99", "Ga 4.89 -2.17 1.35"], "next_states_found": [{"higher_by_eV": {"HSE06": 0.17}, "net_spin_μB": 0, "structure": "One C lies 0.52 Å from the sheet's middle plane, with 1 S at 1.79 Å and 2 Ga at 1.88 and 1.91 Å. Of the host's atoms, these have drawn apart: Ga–Ga from 2.46 to 3.29 Å. The sheet bends by 0.2 Å across the cell."}, {"higher_by_eV": {"HSE06": 0.31}, "net_spin_μB": 2, "structure": "One C lies in the sheet's middle plane, in line with a site of Ga along the normal, with 2 Ga at 1.89 Å. Of the host's atoms, these have drawn apart: Ga–Ga from 2.46 to 3.78 Å."}]}, {"charge": -1, "method": "HSE06", "net_spin_μB": 1, "structure": "One C lies 0.15 Å from the sheet's middle plane, in a hollow, with 3 Ga at 1.91 (×2) and 2.06 Å. Of the host's atoms, these have drawn apart: Ga–Ga from 2.46 to 3.48 Å and Ga–S from 2.33 to 3.21 Å.", "largest_moments_μB": ["C 0.61", "Ga 0.05", "S 0.05"], "Bader_charges_e": ["C -1.31"], "one_electron_levels_in_the_gap_eV": {"HSE06": ["0.09: up, filled, 58% on S, 34% on Ga, 8% on C", "0.31: up, filled, 40% on S, 34% on C, 26% on Ga", "0.57: up, filled, 50% on S, 34% on Ga, 16% on C", "0.14: down, filled, 62% on S, 37% on Ga", "0.62: down, filled, 47% on S, 37% on Ga, 15% on C", "2.74: down, empty, 45% on C, 28% on Ga, 27% on S"], "r²SCAN+rVV10 with spin–orbit coupling": ["0.10: filled", "0.14: filled", "0.36: filled", "0.63 (×2): filled", "2.22: empty"]}, "charge_correction_eV": 0.78, "nearest_atoms": ["C 0.00 0.00 -0.18", "Ga -0.55 -0.39 1.60", "Ga -0.69 -0.56 -1.87", "Ga 0.78 1.79 -0.84", "Ga 2.79 -0.68 -1.25", "S -0.78 1.67 -2.65", "Ga 2.79 -0.62 1.23", "S 1.19 -1.74 -2.65", "Ga 0.97 2.67 1.41", "S -0.79 1.67 2.65", "S 1.16 -1.68 2.53"], "next_states_found": [{"higher_by_eV": {"HSE06": 0.49}, "net_spin_μB": 1, "structure": "One Ga lies 0.23 Å outwards and 0.96 Å sideways from a site of Ga, with 1 C at 1.96 Å, 2 S at 2.30 and 2.33 Å and 3 Ga at 2.87, 2.90 and 2.93 Å. From it, that site's other neighbours are 1 S at 2.97 Å and 1 Ga at 3.08 Å. One Ga lies 0.19 Å inwards and 1.00 Å sideways from a site of Ga, with 1 C at 2.13 Å, 2 S at 2.35 and 2.37 Å and 2 Ga at 2.44 and 2.93 Å. From it, that site's other neighbours are 1 S at 3.33 Å. One C lies 0.59 Å inwards and 0.90 Å sideways from a site of Ga, with 1 S at 1.80 Å and 3 Ga at 1.96 (×2) and 2.13 Å. Around a taken site of Ga, Ga–S has closed from 4.09 to 3.43 Å. Those two sites are 3.60 Å apart, in one plane of atoms. The sheet bends by 0.2 Å across the cell."}]}, {"charge": -2, "method": "HSE06", "net_spin_μB": 0, "structure": "One C lies 0.26 Å from the sheet's middle plane, in a hollow, with 4 Ga at 1.90 (×2) and 2.05 (×2) Å. Of the host's atoms, these have drawn apart: Ga–Ga from 2.46 to 3.38 Å and Ga–S from 2.33 to 3.11 Å (×2). The sheet bends by 0.2 Å across the cell.", "Bader_charges_e": ["C -1.62"], "one_electron_levels_in_the_gap_eV": {"HSE06": ["0.10: filled, 62% on S, 37% on Ga", "0.14 (×2): filled, 63% on S, 34% on Ga", "0.67: filled, 48% on S, 39% on Ga, 12% on C", "1.07: filled, 35% on S, 32% on C, 32% on Ga"], "r²SCAN+rVV10 with spin–orbit coupling": ["0.03 (×2): filled", "0.11 (×2): filled", "0.16 (×4): filled", "0.70 (×2): filled", "1.14 (×2): filled"]}, "charge_correction_eV": 3.11, "nearest_atoms": ["C 0.00 0.00 -0.33", "Ga -0.64 -0.37 1.42", "Ga -0.89 -0.51 -1.95", "Ga 0.46 1.92 -0.91", "Ga 1.89 -0.56 -0.91", "S 0.96 -1.77 -2.78", "S -1.05 1.71 -2.77", "Ga 2.70 -0.68 1.39", "Ga 0.76 2.68 1.39", "S 2.48 1.43 -2.07", "S 0.92 -1.68 2.59", "S -1.00 1.64 2.59"]}], "lowest_neutral_shapes_of_the_search": [{"method": "r²SCAN+rVV10, roughly, in the small cell", "above_the_lowest_eV": 0.0, "net_spin_μB": 0, "structure": "One Ga lies 0.72 Å outwards and 0.62 Å sideways from a site of Ga, with 1 C at 1.93 Å and 3 S at 2.21, 2.24 and 2.60 Å. From it, that site's other neighbours are 1 Ga at 3.37 Å. One Ga lies 0.20 Å inwards and 0.91 Å sideways from a site of Ga, with 1 C at 2.15 Å, 2 S at 2.33 and 2.42 Å and 1 Ga at 2.42 Å. From it, that site's other neighbours are 1 S at 3.21 Å. One C lies 0.60 Å inwards and 0.86 Å sideways from a site of Ga, with 1 S at 1.84 Å and 3 Ga at 1.93, 1.96 and 2.15 Å. Around a taken site of Ga, Ga–S has closed from 4.07 to 3.42 Å. Those two sites are 3.58 Å apart, in one plane of atoms. The sheet bends by 0.1 Å across the cell."}, {"method": "r²SCAN+rVV10, roughly, in the small cell", "above_the_lowest_eV": 0.18, "net_spin_μB": 0, "structure": "One C lies 0.52 Å from the sheet's middle plane, in a hollow, with 1 S at 1.81 Å and 2 Ga at 1.88 and 1.91 Å. Of the host's atoms, these have drawn apart: Ga–Ga from 2.44 to 3.28 Å. The sheet bends by 0.2 Å across the cell."}, {"method": "r²SCAN+rVV10, roughly, in the small cell", "above_the_lowest_eV": 0.23, "net_spin_μB": 0, "structure": "One C lies in the sheet's middle plane, in a hollow, with 4 Ga at 2.05 Å. Of the host's atoms, these have drawn together: Ga–Ga from 3.58 to 2.78 Å (×2). Of the host's atoms, these have drawn apart: Ga–Ga from 2.44 to 2.93 Å and Ga–Ga from 2.44 to 2.94 Å."}, {"method": "r²SCAN+rVV10, roughly, in the small cell", "above_the_lowest_eV": 1.15, "net_spin_μB": 0, "structure": "One C lies 1.87 Å from the sheet's middle plane, in a hollow, with 2 S at 1.81 and 1.92 Å and 2 Ga at 1.96 and 2.01 Å. Of the host's atoms, these have drawn apart: Ga–S from 2.33 to 3.02 Å, Ga–S from 2.33 to 3.17 Å and Ga–S from 2.33 to 3.26 Å. The sheet bends by 0.1 Å across the cell."}], "the_same_neutral_atoms_as_another_defect": {"lower_by_eV": {"HSE06": 0.06, "r²SCAN+rVV10": 0.17}, "method": "HSE06", "net_spin_μB": 0, "structure": "One S lies 1.10 Å outwards and 0.57 Å sideways from a site of S, with 1 C at 1.65 Å and 1 Ga at 2.59 Å. From it, that site's other neighbours are 2 Ga at 3.22 Å. One C lies 0.30 Å inwards and 0.29 Å sideways from a site of S, with 1 S at 1.65 Å and 2 Ga at 2.03 Å."}, "run_times": ["r²SCAN+rVV10 single point in our DFT code (48 atoms): 14 s on 4 vCPUs (AMD EPYC).", "r²SCAN+rVV10 rough relaxations of the search, up to eight in turn, in our DFT code, 18 runs (49 atoms): 102 to 867 s each on 4 vCPUs (AMD EPYC, AMD EPYC 9755, Intel Xeon).", "relaxations with a learned potential, and not DFT (49 atoms): 10 s on one shared H100.", "r²SCAN+rVV10 single point in our DFT code, 6 runs (144 to 145 atoms): 38 to 186 s each on 16 vCPUs (AMD EPYC, AMD EPYC 9755).", "r²SCAN+rVV10 relaxation in our DFT code, 12 runs (145 atoms): 166 to 526 s each on 16 vCPUs (AMD EPYC 9755, Intel Xeon 6975P-C).", "HSE06 single point in our DFT code (144 atoms): 14 s on one H200.", "HSE06 relaxation in our DFT code, 17 runs (145 atoms): 13 to 29 s each on one H100.", "r²SCAN+rVV10 search for a lower electronic state in our DFT code, 6 runs (145 atoms): 247 to 1,696 s each on 16 vCPUs (AMD EPYC 9755, Intel Xeon 6975P-C).", "HSE06 search for a lower electronic state in our DFT code, 6 runs (145 atoms): 32 to 124 s each on one H100.", "screened hybrid single point in our DFT code (144 atoms): 35 s on one H200.", "screened hybrid single point with a search for a lower electronic state in our DFT code, 5 runs (145 atoms): 49 to 107 s each on one H100.", "rev-vdW-DF2 single point in our DFT code (144 atoms): 43 s on 16 vCPUs (AMD EPYC).", "rev-vdW-DF2 relaxation with a search for a lower electronic state in our DFT code, 5 runs (145 atoms): 150 to 511 s each on 16 vCPUs (AMD EPYC 9755, Intel Xeon 6975P-C).", "r²SCAN+rVV10 spin–orbit single point in our DFT code (144 atoms): 12 s on one H200.", "r²SCAN+rVV10 spin–orbit single point with a search for a lower electronic state in our DFT code, 4 runs (145 atoms): 14 to 36 s each on one H100."]}